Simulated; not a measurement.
{"formula": "Hf4RuRh3", "space_group": "P4/mmm", "property": "electric field gradients and quadrupole couplings", "method": {"name": "r²SCAN", "program": "dft", "known_error": "In our tests on 74 crystals, 83 quadrupole couplings of various elements lay typically 10% from the measured ones, and within 25% four times in five, though small ones can be far off."}, "notes": ["Spin–orbit coupling is left out, which can move the gradients at and beside Hf. In our tests it moved some heavy elements' by next to nothing, and Bi's in Bi₂Se₃ by over half."], "caution": "Some of these results are doubtful; see the notes after them.", "values": {"sites": null}, "structure": {"cell": {"a": 3.265, "c": 12.843}, "sites": [["Hf", "2g", 0, 0, 0.1248], ["Hf", "2g", 0, 0, 0.3752], ["Ru", "1c", 0.5, 0.5, 0], ["Rh", "1d", 0.5, 0.5, 0.5], ["Rh", "2h", 0.5, 0.5, 0.2505]], "relaxed_in": "r²SCAN", "starting_structure": "a guess, made by putting other elements into a known structure and scaling its cell"}, "ground_state": {"method": "r²SCAN", "program": "dft", "energy_above_hull_meV_per_atom": 57, "magnetic_order": "none"}, "notes_on_the_results": {"notes": ["The gradients are for atoms at rest. Vzz is the tensor's principal value of largest size, in 10²¹ V/m², and η its asymmetry. C_Q is the size of eQVzz/h, for ¹⁷⁷Hf, which has spin 7/2 and Q = +3370 mb (Stone, IAEA, INDC(NDS)-0833, 2021). A site's number counts its element's sites in the structure's order. None is given as a value, since a gradient at Hf didn't settle.", "The gradient at Hf1 didn't settle, since its Vzz of about +0.51 changes by 0.17 on a coarser mesh of k-points.", "At Hf2, Vzz = +2.57 along c and η = 0, so ¹⁷⁷Hf has C_Q = 210 MHz and its highest NQR line at 45.0 MHz. A coarser mesh of k-points changes it by 8%.", "Vzz at other sites: Ru +0.27, Rh1 +0.11, Rh2 −0.69. Vzz at Rh1 is unsure, since it changes much with the k-points.", "At another element's site that isn't called unsure, a coarser mesh of k-points may change the gradient by up to a quarter, or by 0.04 × 10²¹ V/m² where it is small."]}, "run_times": {"this_property": ["r²SCAN single point with electric field gradients (8 atoms, 2,888 k-points): 32 s on 16 vCPUs (Intel Xeon).", "r²SCAN single point with electric field gradients (8 atoms, 1,350 k-points): 74 s on 4 vCPUs (Intel Xeon).", "Together these used 13 vCPU-minutes."]}}